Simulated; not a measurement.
{"title": "an adsorbed Mo atom taking O from the terrace, and leaving as MoO, on Mo(110) with 1 O on the cell's terrace", "sort": "a metal adatom's uptake of a ligand, and its desorption", "process": "chemical etching, by neutral molecules or atoms in a vacuum, with no ions, light or solvent", "equation": "*Mo + *O → MoO(g)", "notation": "A star marks an atom or group that is bound to the metal, and (g) one molecule in the gas. The adatom is written with every ligand that touches it, whether or not that also touches the terrace.", "surface": "Mo(110), with one Mo adatom as *Mo, and 1 further O on the terrace in each cell (0.9 per nm²). A learned potential relaxed 240 arrangements, and DFT 3 of the lowest that have just those ligands on the adatom, a further O near it and a whole terrace. The lowest that kept those ligands and the terrace in DFT began the search for paths. But the energies count from a form that r²SCAN+rVV10 puts about 0.07 eV lower. It came from a later check, which compared the minima that DFT had already met with any new ones that a learned potential proposed and DFT relaxed, with the further O at any distance. Another may be lower still.", "series": [{"series": "A metal's adatom takes a ligand from the terrace and desorbs (the element that it takes: O; the atoms of that element that it already has: 0; its other ligands, which are O atoms: 0; the atoms of that element on the cell's terrace: 1)", "what_changes": "the metal and its face", "here": "Mo on Mo(110)"}, {"series": "A metal's adatom takes a ligand from the terrace and desorbs (the metal and its face: Mo on Mo(110); the atoms of that element that it already has: 0; its other ligands, which are O atoms: 0; the atoms of that element on the cell's terrace: 1)", "what_changes": "the element that it takes", "here": "O"}, {"series": "A metal's adatom takes a ligand from the terrace and desorbs (the metal and its face: Mo on Mo(110); the element that it takes: O; its other ligands, which are O atoms: 0; the atoms of that element on the cell's terrace: 1)", "what_changes": "the atoms of that element that it already has", "here": 0}], "method": {"slab": "The slab was cut from the bulk crystal, with 4 atomic layers. The lowest 2 are held at the bulk's places. For this record DFT relaxed all but the 32 held atoms of the slab's 66 (Mo₆₅O), in a periodic cell of 10.89 by 10.89 Å at 109° (1.12 nm²) that is 22.5 Å high.", "dft": "Plane-wave PAW DFT, with a cutoff of 540 eV (around which the plane waves fade out), a 3×3 mesh of k-points centred on Γ, Gaussian smearing of 0.2 eV and a dipole correction. Each gas is one molecule in a box, at the same cutoff. Structures were converged on r²SCAN+rVV10's own forces, to 0.03 eV/Å unless a doubt says otherwise, by our optimiser, in which a learned potential only chooses the next point. Each energy is then a single point with a search for lower electronic states, magnetic ones included. The values in rev-vdW-DF2 and RPBE are such single points on r²SCAN+rVV10's structures, and not those methods' own minima or saddles. RPBE has no dispersion term, so can put a state that dispersion binds, as it does a large adsorbed molecule, far too high.", "search": "Paths were searched with the potential PET-MAD (PET-MAD-S 1.6, learned from r²SCAN without spin), with D3(BJ) added. From 2 choices of reacting atoms it relaxed 95 poses with the bonds half made, tried to climb from 3 of them to saddles, and drove the bonds from 10 other starts, and found 10 paths, repeats included. The choices were of these sorts: with O pulled along the terrace; with O pulled off the terrace. 3 of the lowest paths were then tried in DFT. Each saddle has a negative curvature in DFT, and was followed down on both sides. A lower path, or another reaction altogether, may exist. Beside those counts, a second search from 22 new starts, with another learned potential, offered DFT two further paths. DFT's choice at that stage came from it. The path from those searches leaves out a move of over 1 Å on the terrace. So a learned potential tried 128 hops, turns and uptakes, in search of a whole route, with any minima that the terrace's symmetry or an exchange of like atoms relates taken as one. DFT sized 1 route, by a few steps of relaxation at new minima, and across the proposed modes of new saddles. The record gives the best that DFT then followed, with each saddle converged and followed down on both sides. ", "zero_point_terms": "They are harmonic, from the vibrations of 8 atoms at and around the reacting bonds, with all the others held.", "warnings": "The optimiser's points go through the program's interface for dynamics, which can warn of a trajectory's energy whenever the search jumps to an unrelated structure. A real change of electronic state at a given structure shows against its single point, and is then listed as a doubt."}, "known_errors": ["This sort of step hasn't been checked against measurements. In a related check of 14 measured bonds of H, O, Cl and I atoms to metals, r²SCAN+rVV10 overbound by a mean 12% (28% in the four with a halogen), where RPBE erred by 5%.", "In 25 such steps whose site and path were searched again, from other seeds and harder, the barrier moved by a mean 0.09 eV (16%). It fell by 0.1 to 0.2 eV in four, and rose by 0.1 to 0.5 eV in six. ", "Energies are electronic ones, extrapolated to no smearing, with no zero-point, thermal or entropy terms and no spin–orbit coupling. They hold for this slab and coverage, and the slab's size wasn't varied for this case.", "The adatom stands for one that a step edge, an ion or earlier etching has supplied, and the cost of making it isn't included. Real metals often etch through a thicker reacted layer, or as dimers and trimers, which weren't calculated."], "doubts": ["The leaving molecule has an open shell, for which semilocal DFT without spin–orbit coupling is less sure. That bears only on the energies to the gas."], "reacting_bonds": {"mechanism_searched": "The adatom binds one more O, which may also stay bound to the terrace. The path ends at the adsorbed MoO, if that has a minimum, and the desorption is then given only as an energy.", "bonds_to_form": ["Mo65–O66"], "bonds_free_to_break_or_stay": ["Mo51–O66", "Mo62–O66", "Mo63–O66"]}, "outcome": "Two saddles were found on the path. The step's largest rise is from the surface before the step to the products apart. The barrier's saddle is that of the approach across the terrace, with the new bond's atoms still 3.5 Å apart. At the path's end the new ligand is on 3 terrace atoms.", "values": [{"quantity": "barrier", "definition": "The energy of saddle 2 less that of the surface before the step. It's the path's largest rise from a minimum to a later saddle.", "eV": {"r²SCAN+rVV10": 0.71, "rev-vdW-DF2": 0.68, "RPBE": 0.69}, "agreement": "The slab's 2 methods with dispersion span 0.03 eV, or 4% of r²SCAN+rVV10's value.", "zero_point_term_to_add_eV": {"r²SCAN+rVV10": -0.01}}, {"quantity": "reverse barrier", "definition": "The energy of saddle 2 less that of the path's end. It's the largest such rise on the way back from the path's end, from a minimum that has the new bond, and before any clearly lower one that lacks it.", "eV": {"r²SCAN+rVV10": 0.2, "rev-vdW-DF2": 0.18, "RPBE": 0.13}, "agreement": "The slab's 2 methods with dispersion span 0.02 eV, or 10% of r²SCAN+rVV10's value.", "zero_point_term_to_add_eV": {"r²SCAN+rVV10": 0.0}}, {"quantity": "largest rise", "definition": "Each method's own largest rise from one state to a later one, between the reactants and the products, among the states that it calculated. In r²SCAN+rVV10 it's from the surface before the step to the products apart.", "eV": {"r²SCAN+rVV10": 6.67, "rev-vdW-DF2": 6.85, "RPBE": 5.63}, "agreement": "The slab's 2 methods with dispersion span 0.18 eV, or 3% of r²SCAN+rVV10's value.", "zero_point_term_to_add_eV": {"r²SCAN+rVV10": -0.05}}, {"quantity": "reaction energy", "definition": "The energy of the products apart less that of the surface before the step. It's negative where the step releases energy. The surface after was relaxed from an earlier path's end, and may not be in its lowest form.", "eV": {"r²SCAN+rVV10": 6.67, "rev-vdW-DF2": 6.85, "RPBE": 5.63}, "agreement": "The slab's 2 methods with dispersion agree on the sign, and span 0.18 eV, or 3% of r²SCAN+rVV10's value. RPBE, without dispersion, has the same sign as r²SCAN+rVV10.", "zero_point_term_to_add_eV": {"r²SCAN+rVV10": -0.05}}, {"quantity": "reaction energy before anything leaves", "definition": "The energy of the path's end less that of the surface before the step. The path's end may not be the adsorbed product's lowest form.", "eV": {"r²SCAN+rVV10": 0.5, "rev-vdW-DF2": 0.5, "RPBE": 0.56}, "agreement": "The slab's 2 methods with dispersion agree on the sign, and span 0.00 eV, or 0% of r²SCAN+rVV10's value. RPBE, without dispersion, has the same sign as r²SCAN+rVV10.", "zero_point_term_to_add_eV": {"r²SCAN+rVV10": -0.01}}, {"quantity": "desorption energy of what leaves", "definition": "The energy of the products apart less that of the path's end. It includes the surface's relaxation afterwards, and no barrier to it was searched for. The path's end may not be the adsorbed product's lowest form.", "eV": {"r²SCAN+rVV10": 6.17, "rev-vdW-DF2": 6.35, "RPBE": 5.08}, "agreement": "The slab's 2 methods with dispersion agree on the sign, and span 0.18 eV, or 3% of r²SCAN+rVV10's value. RPBE, without dispersion, has the same sign as r²SCAN+rVV10.", "zero_point_term_to_add_eV": {"r²SCAN+rVV10": -0.04}}], "rate_constants": {"about": "log₁₀ of rates in s⁻¹ over one saddle at one site, by harmonic transition-state theory. Each takes its method's energies, and r²SCAN+rVV10's quantum vibrations of the atoms that the zero-point terms cover, with those under 50 cm⁻¹ raised to that. The spread is that of the methods with dispersion. It isn't the whole error, since tunnelling, other paths, anharmonic motion and the other atoms' entropy are left out. None is given where a barrier is too low for the theory, or from a molecule that the method binds by under 3kT. They haven't been checked against measurements, and aren't rates of growth or etching.", "tables": [{"of": "From the surface before the step over saddle 2. The products lie above this saddle, so the whole step can be far slower.", "rates": [{"celsius": 25, "log10_per_second": {"r²SCAN+rVV10": 0.6, "rev-vdW-DF2": 1.0, "RPBE": 0.9}, "spread_in_decades": 0.4}, {"celsius": 250, "log10_per_second": {"r²SCAN+rVV10": 5.7, "rev-vdW-DF2": 5.9, "RPBE": 5.9}, "spread_in_decades": 0.2}, {"celsius": 600, "log10_per_second": {"r²SCAN+rVV10": 8.4, "rev-vdW-DF2": 8.6, "RPBE": 8.5}, "spread_in_decades": 0.2}]}, {"of": "Backwards from the path's end over saddle 2.", "rates": [{"celsius": 25, "log10_per_second": {"r²SCAN+rVV10": 8.9, "rev-vdW-DF2": 9.3, "RPBE": 10.2}, "spread_in_decades": 0.4}, {"celsius": 250, "log10_per_second": {"r²SCAN+rVV10": 10.4, "rev-vdW-DF2": 10.6, "RPBE": 11.2}, "spread_in_decades": 0.2}, {"celsius": 600, "log10_per_second": {"r²SCAN+rVV10": 11.2, "rev-vdW-DF2": 11.4, "RPBE": 11.7}, "spread_in_decades": 0.2}]}]}, "notes": ["A separate search found no form of the adsorbed product that lies more than 0.05 eV below the path's end in r²SCAN+rVV10.", "rev-vdW-DF2's values are less sure, since the program warned of the leaving gas (changed orbitals)."], "states": {"about": "All of these are r²SCAN+rVV10's, unless a key names another method. An atom's number is its place in the cell, and a bonded neighbour is any atom within about 1.3 times the sum of the covalent radii, which at a saddle can be a mere contact. Energies count from the surface before the step, with any arriving gas far away. An imaginary wavenumber is from DFT's curvature along a direction that the optimiser's model gave, so its size is a lower limit. Atoms' moments are Hirshfeld's. Where a molecule has no bound empty level, its LUMO is a state of its box. A d band's centre is taken from 10 eV below the Fermi level to 5 eV above. The dipole is the whole cell's, and is positive where its positive end is on top.", "in_order": [{"state": "the surface before the step", "is": "a minimum", "energy_eV": 0.0, "lengths_Å": {"Mo65–O66": 5.04, "Mo51–O66": 2.02, "Mo62–O66": 2.04, "Mo63–O66": 2.06}, "bonded_neighbours_Å": {"Mo51": "O66 2.02, 10 Mo at 2.69 to 3.15", "Mo62": "O66 2.04, 10 Mo at 2.68 to 3.17", "Mo63": "O66 2.06, 10 Mo at 2.65 to 3.18", "Mo65": "Mo53 2.39, Mo58 2.39, Mo54 2.74, Mo57 2.81", "O66": "Mo51 2.02, Mo62 2.04, Mo63 2.06"}, "bader_charges_e": {"Mo51": 0.31, "Mo62": 0.32, "Mo63": 0.29, "Mo65": -0.12, "O66": -1.14}, "work_function_eV": 4.34, "d_band_centres_from_the_fermi_level_eV": {"Mo51": -0.43, "Mo62": -0.42, "Mo63": -0.31, "Mo65": -0.03}, "dipole_e_Å": 0.3}, {"state": "the path's start", "is": "a minimum", "energy_eV": 0.0, "lengths_Å": {"Mo65–O66": 5.04, "Mo51–O66": 2.02, "Mo62–O66": 2.04, "Mo63–O66": 2.06}}, {"state": "saddle 1", "is": "a saddle", "energy_eV": 0.57, "lengths_Å": {"Mo65–O66": 4.81, "Mo51–O66": 2.03, "Mo62–O66": 2.03, "Mo63–O66": 2.07}, "angles_deg": {"Mo51–O66–Mo65": 151, "Mo62–O66–Mo65": 68, "Mo63–O66–Mo65": 67}, "imaginary_wavenumber_per_cm": 66, "bonded_neighbours_Å": {"Mo51": "O66 2.03, 10 Mo at 2.65 to 3.13", "Mo62": "O66 2.03, 10 Mo at 2.69 to 3.20", "Mo63": "O66 2.07, 10 Mo at 2.64 to 3.18", "Mo65": "Mo58 2.33, Mo54 2.34, Mo59 3.07, Mo53 3.11", "O66": "Mo62 2.03, Mo51 2.03, Mo63 2.07"}, "bader_charges_e": {"Mo51": 0.3, "Mo62": 0.3, "Mo63": 0.29, "Mo65": -0.07, "O66": -1.14}, "work_function_eV": 4.39, "dipole_e_Å": 0.27, "other_bonds_since_the_reactants": "Mo59–Mo65 formed, and Mo53–Mo65 and Mo57–Mo65 parted"}, {"state": "intermediate 1", "is": "a minimum", "energy_eV": 0.04, "lengths_Å": {"Mo65–O66": 4.96, "Mo51–O66": 2.04, "Mo62–O66": 2.02, "Mo63–O66": 2.07}, "bonded_neighbours_Å": {"Mo51": "O66 2.04, 10 Mo at 2.69 to 3.15", "Mo62": "O66 2.02, 10 Mo at 2.69 to 3.15", "Mo63": "O66 2.07, 10 Mo at 2.65 to 3.19", "Mo65": "Mo54 2.39, Mo59 2.39, Mo58 2.77, Mo55 2.86", "O66": "Mo62 2.02, Mo51 2.04, Mo63 2.07"}, "bader_charges_e": {"Mo51": 0.3, "Mo62": 0.31, "Mo63": 0.28, "Mo65": -0.13, "O66": -1.14}, "work_function_eV": 4.34, "dipole_e_Å": 0.3, "other_bonds_since_the_reactants": "Mo55–Mo65 and Mo59–Mo65 formed, and Mo53–Mo65 and Mo57–Mo65 parted"}, {"state": "saddle 2", "is": "a saddle", "energy_eV": 0.71, "lengths_Å": {"Mo65–O66": 3.46, "Mo51–O66": 2.01, "Mo62–O66": 2.04, "Mo63–O66": 2.08}, "angles_deg": {"Mo51–O66–Mo65": 142, "Mo62–O66–Mo65": 81, "Mo63–O66–Mo65": 55}, "imaginary_wavenumber_per_cm": 47, "bonded_neighbours_Å": {"Mo51": "O66 2.01, 10 Mo at 2.69 to 3.14", "Mo62": "O66 2.04, 10 Mo at 2.64 to 3.19", "Mo63": "O66 2.08, 11 Mo at 2.66 to 3.21", "Mo65": "Mo59 2.34, Mo58 2.34, Mo63 2.85, Mo54 3.28", "O66": "Mo51 2.01, Mo62 2.04, Mo63 2.08"}, "bader_charges_e": {"Mo51": 0.32, "Mo62": 0.33, "Mo63": 0.35, "Mo65": -0.04, "O66": -1.14}, "work_function_eV": 4.34, "dipole_e_Å": 0.3, "other_bonds_since_the_reactants": "Mo59–Mo65 formed, and Mo53–Mo65 and Mo57–Mo65 parted"}, {"state": "the path's end", "is": "a minimum", "energy_eV": 0.5, "lengths_Å": {"Mo65–O66": 2.16, "Mo51–O66": 2.16, "Mo62–O66": 2.11, "Mo63–O66": 2.11}, "bonded_neighbours_Å": {"Mo51": "O66 2.16, 10 Mo at 2.67 to 3.19", "Mo62": "O66 2.11, 11 Mo at 2.64 to 3.21", "Mo63": "O66 2.11, 11 Mo at 2.42 to 3.18", "Mo65": "O66 2.16, Mo58 2.40, Mo63 2.42, Mo59 2.74, Mo62 2.90", "O66": "Mo63 2.11, Mo62 2.11, Mo51 2.16, Mo65 2.16"}, "bader_charges_e": {"Mo51": 0.23, "Mo62": 0.3, "Mo63": 0.27, "Mo65": 0.21, "O66": -1.17}, "work_function_eV": 4.31, "dipole_e_Å": 0.32, "other_bonds_since_the_reactants": "Mo59–Mo65, Mo62–Mo65 and Mo63–Mo65 formed, and Mo53–Mo65, Mo54–Mo65 and Mo57–Mo65 parted"}, {"state": "the surface after the step", "is": "a minimum", "bonded_neighbours_Å": {"Mo51": "10 Mo at 2.65 to 3.14", "Mo62": "10 Mo at 2.65 to 3.14", "Mo63": "10 Mo at 2.65 to 3.14"}, "bader_charges_e": {"Mo51": -0.07, "Mo62": -0.07, "Mo63": -0.07}, "work_function_eV": 4.74, "dipole_e_Å": 0.08}, {"state": "the leaving gas", "is": "a molecule of MoO", "lengths_Å": {"Mo65–O66": 1.69}, "bonded_neighbours_Å": {"Mo65": "O66 1.69", "O66": "Mo65 1.69"}, "bader_charges_e": {"Mo65": 0.83, "O66": -0.83}, "moments_muB": {"molecule": 4.0, "Mo65": 3.98}, "homo_lumo_gap_eV": {"r²SCAN+rVV10": 0.59}}]}, "structures": {"about": "Positions in Å of the reacting groups and the atoms that hold them, with the vacuum along +z. The minima and saddles are r²SCAN+rVV10's. The slab is periodic in its plane, so two bonded atoms may be printed a cell apart.", "the path's start": "Mo51 12.72 10.25 12.66; Mo53 6.36 5.11 12.60; Mo54 5.48 7.67 12.70; Mo57 9.08 5.17 12.68; Mo58 8.18 7.70 12.59; Mo59 7.24 10.27 12.60; Mo62 10.92 7.69 12.67; Mo63 9.91 10.30 12.60; Mo65 7.24 6.42 14.39; O66 11.30 9.35 13.79", "saddle 1": "Mo51 12.73 10.27 12.66; Mo53 6.40 5.18 12.66; Mo54 5.38 7.68 12.59; Mo57 9.11 5.14 12.63; Mo58 8.26 7.70 12.57; Mo59 7.26 10.20 12.66; Mo62 10.96 7.70 12.67; Mo63 9.93 10.31 12.60; Mo65 6.84 7.71 14.41; O66 11.32 9.35 13.79", "saddle 2": "Mo51 12.69 10.25 12.68; Mo53 6.38 5.13 12.55; Mo54 5.50 7.74 12.66; Mo57 9.12 5.10 12.61; Mo58 8.18 7.63 12.58; Mo59 7.22 10.36 12.60; Mo62 10.92 7.67 12.69; Mo63 9.87 10.27 12.70; Mo65 7.93 9.07 14.41; O66 11.33 9.32 13.84", "the path's end": "Mo51 12.66 10.21 12.70; Mo53 6.38 5.15 12.56; Mo54 5.46 7.72 12.62; Mo57 9.11 5.12 12.60; Mo58 8.18 7.70 12.62; Mo59 7.27 10.26 12.70; Mo62 10.94 7.67 12.70; Mo63 9.94 10.35 12.57; Mo65 9.04 9.05 14.40; O66 11.14 9.34 13.97"}, "run_times": ["search for an adatom's site with the learned potential PET-MAD and D3(BJ), 2 runs (66 atoms): 310 to 357 s each on 16 vCPUs (AMD EPYC).", "r²SCAN+rVV10 relaxation, with the learned potential PET-MAD choosing the steps, 10 runs (64 to 66 atoms): 138 to 557 s each on 16 vCPUs (AMD EPYC, AMD EPYC 9755, Intel Xeon).", "r²SCAN+rVV10 single point, with a search for lower electronic states, 16 runs (64 to 66 atoms): 558 to 1,288 s each on 16 vCPUs (AMD EPYC, AMD EPYC 9755, Intel Xeon, Intel Xeon 6975P-C).", "r²SCAN+rVV10 relaxations of a molecule in the DFT code, from several shapes and spins (2 atoms): 441 s on 8 vCPUs (AMD EPYC).", "search for the step's paths with the learned potential PET-MAD and D3(BJ) (66 atoms): 525 s on 16 vCPUs (Intel Xeon).", "starts for a second search with the learned potential PET-MAD and D3(BJ) (66 atoms): 178 s on 8 vCPUs (AMD EPYC).", "searches for saddles and their ends with a learned potential, and not DFT, 6 runs (66 atoms): 11 to 70 s each on one shared H100.", "single points on a second search's paths with the learned potential PET-MAD and D3(BJ) (66 atoms): 34 s on 4 vCPUs (AMD EPYC).", "r²SCAN+rVV10 search for saddles and their ends in the DFT code, with the learned potential PET-MAD choosing the steps, 2 runs (66 atoms): 2,203 to 4,073 s each on 16 vCPUs (AMD EPYC, AMD EPYC 9755).", "r²SCAN+rVV10 relaxation of a molecule in the DFT code, with the learned potential PET-MAD choosing the steps, 2 runs (2 atoms): 91 to 149 s each on 8 vCPUs (AMD EPYC).", "r²SCAN+rVV10 single point of a molecule in the DFT code, with a search for lower electronic states, 2 runs (2 atoms): 77 to 130 s each on 8 vCPUs (AMD EPYC).", "rev-vdW-DF2 single point of a molecule in the DFT code, with a search for lower electronic states (2 atoms): 120 s on 8 vCPUs (AMD EPYC).", "RPBE single point of a molecule in the DFT code, with a search for lower electronic states (2 atoms): 36 s on 8 vCPUs (AMD EPYC).", "rev-vdW-DF2 single point, with a search for lower electronic states, 3 runs (66 atoms): 342 to 669 s each on 16 vCPUs (AMD EPYC, AMD EPYC 9755).", "RPBE single point, with a search for lower electronic states, 3 runs (66 atoms): 331 to 742 s each on 16 vCPUs (AMD EPYC, AMD EPYC 9755).", "rev-vdW-DF2 single points on 3 structures in the DFT code, with a search for lower electronic states, 2 runs (66 atoms): 989 to 1,757 s each on 16 vCPUs (AMD EPYC, AMD EPYC 9755).", "RPBE single points on 3 structures in the DFT code, with a search for lower electronic states, 2 runs (66 atoms): 903 to 1,831 s each on 16 vCPUs (AMD EPYC, AMD EPYC 9755).", "r²SCAN+rVV10 force constants by finite differences in the DFT code, 8 runs (64 to 66 atoms): 946 to 2,899 s each on 16 vCPUs (AMD EPYC, AMD EPYC 9755).", "r²SCAN+rVV10 force constants by finite differences in the DFT code (2 atoms): 202 s on 8 vCPUs (AMD EPYC).", "relaxations with a learned potential, and not DFT (66 atoms): 1 s on one shared H100.", "r²SCAN+rVV10 rough relaxation of a proposed saddle across its mode in the DFT code, with the learned potential PET-MAD choosing the steps, 2 runs (66 atoms): 155 to 205 s each on 16 vCPUs (AMD EPYC 9755).", "r²SCAN+rVV10 rough relaxation of a proposed minimum in the DFT code, with the learned potential PET-MAD choosing the steps (66 atoms): 280 s on 16 vCPUs (AMD EPYC 9755)."]}